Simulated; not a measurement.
{"formula": "BiB2O4F", "space_group": "P3_2", "property": "point defect", "of": {"defect": "interstitial F"}, "method": {"name": "HSE06 supercell at one k-point, with the atoms held where r²SCAN left them after a search in PBEsol, and corrected for its size", "program": "VASP 6.6.1, with our DFT code for the band gap and the permittivities, and pydefect 0.10.1 for the correction", "known_error": "This sort of defect wasn't checked systematically, but donors' levels deeper than 0.1 eV were 0.3 eV from measured ones on average, and anion vacancies' 0.5 eV."}, "notes": ["Charges from +1 to −1 were calculated, in a supercell of 72 atoms whose images lie 9.3 Å apart. There, at one mean-value k-point, away from Γ, VASP relaxed nine defect structures with PBEsol, and then, with r²SCAN, the best at each charge that the defect held. A relaxation stops, often at its first step in the second functional, once it is predicted to gain under 4 meV more in the first or 8 meV in the second, and that gain is counted. One that runs out of steps may have up to 50 meV left. The size correction (after Kumagai and Oba) uses a static permittivity of 12.3 to 14.9 by axis.", "Each charge's spin was chosen at a k-point that splits degenerate levels, and in PBEsol unless another came close there, so a higher one may be the true one. Only its likeliest places were calculated, so a lower one may have been missed. Only the nearest neighbours are listed, so longer bonds may be left out.", "The remaining notes are on the crystal's structure and ground state.", "With spin–orbit coupling a gap in r²SCAN is usually too narrow, so it needn't be nearer the real one than the gap without."], "caution": "Some of these results are doubtful; see the notes after them.", "values": {"host_band_gap_eV": 5.95, "stable_charges": [1, 0, -1], "transition_levels": [{"charges": "+1/0", "above_valence_band_eV": 0.96, "below_conduction_band_eV": 4.99}, {"charges": "0/-1", "above_valence_band_eV": 1.11, "below_conduction_band_eV": 4.84}]}, "structure": {"cell": {"a": 6.722, "c": 6.47}, "sites": [["Bi", "3a", 0.0393, 0.4331, 0], ["B", "3a", 0.017, 0.3965, 0.4506], ["B", "3a", 0.0237, 0.9035, 0.0018], ["O", "3a", 0.0375, 0.0946, 0.886], ["O", "3a", 0.149, 0.5914, 0.3149], ["O", "3a", 0.1529, 0.3528, 0.6007], ["O", "3a", 0.3108, 0.1089, 0.6404], ["F", "3a", 0.5763, 0.1445, 0.9025]], "relaxed_in": "r²SCAN", "starting_structure": "a measured one from the Crystallography Open Database"}, "ground_state": {"method": "r²SCAN", "program": "our DFT code", "energy_above_hull_meV_per_atom": 0, "magnetic_order": "none"}, "notes_on_the_results": {"notes": ["VASP then ran HSE06 on three of the defect's structures and on the perfect cell, with the atoms held. Those are the states that were stable in r²SCAN or might become so, and the hybrid hasn't tested any other charge. The valence-band top is the perfect cell's highest level, moved by r²SCAN's step from its k-point to the true top, and the gap of 6.0 eV is HSE06's by our DFT code. These values leave out spin–orbit coupling, which narrows the ground state's gap by 0.91 eV.", "As the Fermi level rises through the gap, the defect's charge goes from +1 to 0, then −1. (+1/0) lies 0.96 eV above the valence-band top and 4.99 eV below the conduction-band bottom. (0/−1) lies 1.11 eV above the valence-band top and 4.84 eV below the conduction-band bottom.", "Counting from the valence-band top, the study from r²SCAN's energies, in the same gap, has (+1/0) at 0.83 eV; (0/−1) at 1.24 eV.", "At a charge of −1, it has 1 Bi at 2.22 Å, 1 F at 2.36 Å, 5 O at 2.40 to 2.58 Å and 2 B at 2.52 Å. At a charge of 0, with one unpaired electron and 90% of the atoms' spin on one O and one F, it has 1 O at 1.95 Å and 1 F at 2.31 Å. At a charge of +1, it has 1 O at 1.47 Å, and one F atom has moved 0.7 Å away from it.", "At a charge of +1, HSE06 leaves a force of 1.3 eV/Å, net of any in the perfect cell, on an atom, so that state might gain up to some tenths of an eV by relaxing.", "The charge 0 is stable by only 0.08 eV, which is within this method's error, so it may not be stable at all. In the study in r²SCAN, the last hole at a charge of +1 is bound hardly more deeply, if at all, than one that traps itself in the perfect crystal, which gains 0.90 eV with its self-interaction avoided. So it may belong or pass to the host, and that charge may not be stable. In such a compound of Bi, HSE06's gap may be too wide as well as too narrow, and the levels' depths err with it.", "The remaining notes are on the crystal's structure and ground state.", "Without spin–orbit coupling, a wide gap in r²SCAN of an oxide of Bi is typically within about 10% of the measured edge of absorption."]}, "run_times": {"this_property": ["Our DFT code, r²SCAN single point (24 atoms, 4×4×4 k-mesh): 18 s on 4 vCPUs (AMD EPYC).", "Our DFT code, HSE06 single point with band energies (24 atoms, 3×3×3 k-mesh, bands at 4 k-points): 93 s on 16 vCPUs (AMD EPYC).", "Our DFT code, r²SCAN single point with band energies (24 atoms, 96 k-points, bands at 4 k-points): 23 s on 4 vCPUs (AMD EPYC).", "Our DFT code, r²SCAN DFPT Γ-point phonons, permittivity and Born charges with their ground state (24 atoms, 4×4×4 k-mesh, further k-points of its own for the field's response): 48 s on 16 vCPUs (AMD EPYC).", "pydefect, finite-size charge corrections, 11 runs: 2 to 3 s each on 4 vCPUs (AMD EPYC), summing to 25 s.", "Its runs, timed or not, include those on the perfect crystal, and the semilocal search for the defect's structures."]}}